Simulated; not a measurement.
{"formula": "Tl3LaY2Se6", "space_group": "C2/m", "property": "electric field gradients and quadrupole couplings", "method": {"name": "r²SCAN+rVV10", "program": "dft", "known_error": "In our tests on 74 crystals, 83 quadrupole couplings of various elements lay typically 10% from the measured ones, and within 25% four times in five, though small ones can be far off."}, "notes": ["The gradients are for atoms at rest. Vzz is the tensor's principal value of largest size. A coupling is the size of eQVzz/h, for the isotope's tabulated quadrupole moment Q (Stone, IAEA, INDC(NDS)-0833, 2021). A site's number counts its element's sites in the structure's order.", "Spin–orbit coupling is left out, which can move the gradients at and beside Tl. In our tests it moved some heavy elements' by next to nothing, and Bi's in Bi₂Se₃ by over half.", "We haven't compared a gradient at Tl1 and Tl2 with measurement, so the known error doesn't cover it.", "The remaining notes are on the crystal's structure and ground state.", "The gap in r²SCAN+rVV10 is typically 20 to 30% too narrow, by our tests."], "caution": "Some of these results are doubtful; see the notes after them.", "values": {"sites": {"Tl1": {"Vzz_1e21_V_per_m2": -7.32, "asymmetry": 0.28}, "Tl2": {"Vzz_1e21_V_per_m2": -5.95, "asymmetry": 0.42}, "La": {"Vzz_1e21_V_per_m2": 4.08, "asymmetry": 0.28, "Vzz_axis": "at 61° to its shortest bond (to Se)", "isotope": "139La", "quadrupole_coupling_size_MHz": 20.3, "highest_NQR_line_MHz": 4.32}, "Y": {"Vzz_1e21_V_per_m2": 0.76, "asymmetry": 0.38}, "Se1": {"Vzz_1e21_V_per_m2": 2.35, "asymmetry": 0.91}, "Se2": {"Vzz_1e21_V_per_m2": 2.7, "asymmetry": 0.72}}}, "structure": {"cell": {"a": 7.318, "b": 12.665, "c": 8.041, "beta": 107.63}, "sites": [["Tl", "2a", 0, 0, 0], ["Tl", "4g", 0, 0.336, 0], ["La", "2d", 0, 0.5, 0.5], ["Y", "4h", 0, 0.1668, 0.5], ["Se", "4i", 0.2232, 0, 0.7068], ["Se", "8j", 0.243, 0.3271, 0.7102]], "relaxed_in": "r²SCAN+rVV10", "starting_structure": "a calculated one from the Alexandria database"}, "ground_state": {"method": "r²SCAN+rVV10", "program": "dft", "energy_above_hull_meV_per_atom": 5, "magnetic_order": "none"}, "notes_on_the_results": {"notes": ["Where the asymmetry is near 1, Vzz's sign and axis say little."]}, "run_times": {"this_property": ["r²SCAN+rVV10 single point with electric field gradients (12 atoms, 5×5×5 k-mesh): 15 s on 16 vCPUs (Intel Xeon)."]}}